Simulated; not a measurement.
{"series": "C adatoms on free-standing monolayers", "what_changes": "the monolayer", "about": "These values are gathered from the members' own records, and the series may have further members that aren't given here. A pair of members is compared in the methods that have both. The methods disagree on it if two put it in opposite orders, each by more than any stated margin, and it's otherwise too close to tell if one is within that margin. Signs are counted likewise. A percentage is null where the mean size is within the margin. Agreement between methods doesn't show that they're right.", "quantities": [{"quantity": "adsorption energy, in eV", "methods_and_checks": ["Plane-wave PAW in the DFT code. Sites and paths were searched on a learned potential that was corrected to each member's first method, and were converged in every semilocal one, while any hybrid's values are single points. An adsorption energy is from the clean slab and the free atom, and is negative where the atom binds. Against 26 measured adsorption energies of metal atoms, nearly all on metals, r²SCAN+rVV10's median error is 26% (0.53 eV; always guessing the measured median gives 15%), and it binds too strongly in 21. That misses our mark of 10%."], "members": [{"member": "monolayer 1T-HfSe₂", "note": "Its own record lists a doubt, and the adatom is only metastable on the surface. A rearranged structure has an adsorption energy of -3.89 eV in r²SCAN+rVV10.", "r²SCAN+rVV10": -3.431, "rev-vdW-DF2": -3.93, "PBEsol": -4.527, "HSE06+D3(BJ)": -3.527}, {"member": "monolayer 1T-HfS₂", "note": "Its own record lists a doubt, and the adatom is only metastable on the surface. A rearranged structure has an adsorption energy of -3.97 eV in r²SCAN+rVV10.", "r²SCAN+rVV10": -3.125, "rev-vdW-DF2": -3.576, "PBEsol": -4.238, "HSE06+D3(BJ)": -3.232}, {"member": "monolayer 1T-PtSe₂", "note": "Its own record lists a doubt, and the adatom is only metastable on the surface. A rearranged structure has an adsorption energy of -4.41 eV in r²SCAN+rVV10.", "r²SCAN+rVV10": -3.262, "rev-vdW-DF2": -3.612, "PBEsol": -4.087, "HSE06+D3(BJ)": -3.269}, {"member": "monolayer 1T-PtS₂", "note": "Its own record lists a doubt, and the adatom is only metastable on the surface. A rearranged structure has an adsorption energy of -4.83 eV in r²SCAN+rVV10.", "r²SCAN+rVV10": -3.559, "rev-vdW-DF2": -3.877, "PBEsol": -4.339, "HSE06+D3(BJ)": -3.559}, {"member": "monolayer 1T-SnS₂", "note": "Its own record lists a doubt, and the adatom is only metastable on the surface. A rearranged structure has an adsorption energy of -4.35 eV in r²SCAN+rVV10.", "r²SCAN+rVV10": -3.733, "rev-vdW-DF2": -4.694, "PBEsol": -5.122, "HSE06+D3(BJ)": -3.563}, {"member": "monolayer 1T-ZrS₂", "note": "Its own record lists a doubt, and the adatom is only metastable on the surface. A rearranged structure has an adsorption energy of -4.04 eV in r²SCAN+rVV10.", "r²SCAN+rVV10": -3.869, "rev-vdW-DF2": -4.219, "PBEsol": -4.859, "HSE06+D3(BJ)": -4.056}, {"member": "monolayer MoSe₂", "note": "Its own record lists a doubt, and the adatom is only metastable on the surface. A rearranged structure has an adsorption energy of -4.48 eV in r²SCAN+rVV10.", "r²SCAN+rVV10": -3.872, "rev-vdW-DF2": -4.229, "PBEsol": -4.639, "HSE06+D3(BJ)": -4.114}, {"member": "monolayer MoS₂", "note": "Its own record lists a doubt, and the adatom is only metastable on the surface. A rearranged structure has an adsorption energy of -4.43 eV in r²SCAN+rVV10.", "r²SCAN+rVV10": -2.262, "rev-vdW-DF2": -2.362, "PBEsol": -2.893, "HSE06+D3(BJ)": -2.414}, {"member": "monolayer MoTe₂", "note": "Its own record lists a doubt, and the adatom is only metastable on the surface. A rearranged structure has an adsorption energy of -4.96 eV in r²SCAN+rVV10.", "r²SCAN+rVV10": -3.105, "rev-vdW-DF2": -3.376, "PBEsol": -3.788, "HSE06+D3(BJ)": -3.224}, {"member": "monolayer WSe₂", "note": "Its own record lists a doubt, and the adatom is only metastable on the surface. A rearranged structure has an adsorption energy of -4.59 eV in r²SCAN+rVV10.", "r²SCAN+rVV10": -3.949, "rev-vdW-DF2": -4.31, "PBEsol": -4.689, "HSE06+D3(BJ)": -4.1}, {"member": "monolayer WS₂", "note": "Its own record lists a doubt.", "r²SCAN+rVV10": -1.749, "rev-vdW-DF2": -1.839, "PBEsol": -2.12, "HSE06+D3(BJ)": -1.733}, {"member": "monolayer h-BN", "note": "Its own record lists a doubt, and the adatom is only metastable on the surface. A rearranged structure has an adsorption energy of -1.48 eV in r²SCAN+rVV10.", "r²SCAN+rVV10": -1.069, "rev-vdW-DF2": -1.164, "PBEsol": -1.55, "HSE06+D3(BJ)": -1.005}], "agreement": {"margin": 0.02, "all methods": {"on_each_member's_sign": {"agree": 12, "disagree": 0}, "on_each_pair's_order": {"agree": 56, "disagree": 7, "too_close_to_tell": 3}}, "rev-vdW-DF2 against r²SCAN+rVV10": {"on_each_member's_sign": {"agree": 12, "disagree": 0}, "on_each_pair's_order": {"agree": 60, "disagree": 4, "too_close_to_tell": 2}, "mean_difference": -0.35, "mean_absolute_difference_as_percent_of_the_mean_size": 11.4, "mean_absolute_difference_in_changes_between_members_as_percent_of_their_mean_size": 24.4}, "PBEsol against r²SCAN+rVV10": {"on_each_member's_sign": {"agree": 12, "disagree": 0}, "on_each_pair's_order": {"agree": 58, "disagree": 6, "too_close_to_tell": 2}, "mean_difference": -0.822, "mean_absolute_difference_as_percent_of_the_mean_size": 26.7, "mean_absolute_difference_in_changes_between_members_as_percent_of_their_mean_size": 32.9}, "HSE06+D3(BJ) against r²SCAN+rVV10": {"on_each_member's_sign": {"agree": 12, "disagree": 0}, "on_each_pair's_order": {"agree": 62, "disagree": 0, "too_close_to_tell": 4}, "mean_difference": -0.0676, "mean_absolute_difference_as_percent_of_the_mean_size": 3.5, "mean_absolute_difference_in_changes_between_members_as_percent_of_their_mean_size": 13.6}}}, {"quantity": "barrier for hopping, in the easiest direction, in eV", "methods_and_checks": ["Plane-wave PAW in the DFT code. Sites and paths were searched on a learned potential that was corrected to each member's first method, and were converged in every semilocal one, while any hybrid's values are single points. A barrier for hopping is the highest saddle on the lowest route that was found from the adatom's lowest site to a copy of it, less that site's energy. On flat faces, mostly of metals, r²SCAN+rVV10's barriers have a median error of 26% against 87 measurements, which misses our mark of 20%. Only 9 of them weren't on metals."], "members": [{"member": "monolayer WS₂", "note": "Its own record lists a doubt.", "r²SCAN+rVV10": 0.753, "rev-vdW-DF2": 0.486, "PBEsol": 0.318, "HSE06": 0.788}, {"member": "monolayer h-BN", "note": "Its own record lists a doubt, and the adatom is only metastable on the surface. A rearranged structure has an adsorption energy of -1.48 eV in r²SCAN+rVV10.", "r²SCAN+rVV10": 0.715, "rev-vdW-DF2": 0.417, "PBEsol": 0.44, "HSE06": 0.619}], "agreement": {"margin": 0.02, "all methods": {"on_each_member's_sign": {"agree": 2, "disagree": 0}, "on_each_pair's_order": {"agree": 0, "disagree": 1}}, "rev-vdW-DF2 against r²SCAN+rVV10": {"on_each_member's_sign": {"agree": 2, "disagree": 0}, "on_each_pair's_order": {"agree": 1, "disagree": 0}, "mean_difference": -0.282, "mean_absolute_difference_as_percent_of_the_mean_size": 38.5, "mean_absolute_difference_in_changes_between_members_as_percent_of_their_mean_size": 81.6}, "PBEsol against r²SCAN+rVV10": {"on_each_member's_sign": {"agree": 2, "disagree": 0}, "on_each_pair's_order": {"agree": 0, "disagree": 1}, "mean_difference": -0.355, "mean_absolute_difference_as_percent_of_the_mean_size": 48.4, "mean_absolute_difference_in_changes_between_members_as_percent_of_their_mean_size": 421.1}, "HSE06 against r²SCAN+rVV10": {"on_each_member's_sign": {"agree": 2, "disagree": 0}, "on_each_pair's_order": {"agree": 1, "disagree": 0}, "mean_difference": -0.0305, "mean_absolute_difference_as_percent_of_the_mean_size": 8.9, "mean_absolute_difference_in_changes_between_members_as_percent_of_their_mean_size": 344.7}}}]}